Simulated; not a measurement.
{"formula": "Hf4GeSe5", "space_group": "C2/m", "property": "Bader charges", "method": {"name": "r²SCAN, with Bader's analysis of the density", "program": "our DFT code", "known_error": "In our tests on over 100 crystals, our DFT code's and VASP's mean charges of an element differed by 0.01 e in the median, and by about 0.3 e at most, in perchlorates, where our DFT code's match a calculation with all the electrons."}, "notes": ["Sites are numbered by element in the order of the structure's list, and are given only where an element's atoms differ by 0.05 e or more.", "A Bader charge is not an oxidation state: in a salt it's usually smaller, and in an alloy it also counts how the atoms share the space.", "Our own script averages the atoms' charges, and gives any maximum of the density on a bond between two like atoms of a non-metal or metalloid to those atoms.", "Electrons between the atoms, as in an electride, count as an atom's unless the density has a maximum there.", "The values leave out spin–orbit coupling."], "structure": {"cell": {"a": 16.445, "b": 3.767, "c": 7.665, "beta": 102.09}, "sites": [["Hf", "4i", 0.1645, 0, 0.0814], ["Hf", "4i", 0.4977, 0, 0.7568], ["Ge", "2a", 0, 0, 0], ["Se", "2c", 0, 0, 0.5], ["Se", "4i", 0.3316, 0, 0.175], ["Se", "4i", 0.3336, 0, 0.6726]], "relaxed_in": "r²SCAN", "starting_structure": "a calculated one from the Alexandria database"}, "values": {"mean_charges_e": {"Hf": 1.88, "Ge": -1.86, "Se": -1.13}, "charges_of_unlike_sites_e": {"Hf1": 1.92, "Hf2": 1.84, "Se1": -1.19, "Se2": -1.18, "Se3": -1.05}, "mean_basin_volumes_Å3": {"Hf": 13.8, "Ge": 24.8, "Se": 30.4}}, "ground_state": {"method": "r²SCAN", "program": "our DFT code", "energy_above_hull_meV_per_atom": 41, "magnetic_order": "none"}, "run_times": {"this_property": ["Our DFT code, r²SCAN single point with Bader charges (10 atoms, 450 k-points): 30 s on 16 vCPUs (Intel Xeon)."]}}